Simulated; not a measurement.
{"formula": "RhGeSe4", "space_group": "C2/m", "property": "electric field gradients and quadrupole couplings", "method": {"name": "r²SCAN+rVV10", "program": "dft", "known_error": "In our tests on 74 crystals, 83 quadrupole couplings of various elements lay typically 10% from the measured ones, and within 25% four times in five, though small ones can be far off."}, "notes": ["The gradients are for atoms at rest. Vzz is the tensor's principal value of largest size. A coupling is the size of eQVzz/h, for the isotope's tabulated quadrupole moment Q (Stone, IAEA, INDC(NDS)-0833, 2021). A site's number counts its element's sites in the structure's order."], "caution": "Some of these results are doubtful; see the notes after them.", "structure": {"cell": {"a": 12.133, "b": 3.695, "c": 6.366, "beta": 120.25}, "sites": [["Rh", "2a", 0, 0, 0], ["Ge", "2d", 0, 0.5, 0.5], ["Se", "4i", 0.1321, 0, 0.447], ["Se", "4i", 0.3749, 0, 0.041]], "relaxed_in": "r²SCAN+rVV10", "starting_structure": "a calculated one from the Alexandria database"}, "values": {"sites": {"Rh": {"Vzz_1e21_V_per_m2": 2.63, "asymmetry": 0.87}, "Ge": {"Vzz_1e21_V_per_m2": -4.08, "asymmetry": 0.58, "Vzz_axis": "at 22° to its shortest bond (to Se)", "isotope": "73Ge", "quadrupole_coupling_size_MHz": 19.4, "highest_NQR_line_MHz": 3.14}, "Se1": {"Vzz_1e21_V_per_m2": -5.06, "asymmetry": 0.71}, "Se2": {"Vzz_1e21_V_per_m2": 3.79, "asymmetry": 0.17}}}, "ground_state": {"method": "r²SCAN+rVV10", "program": "dft", "energy_above_hull_meV_per_atom": 42, "magnetic_order": "none"}, "notes_on_the_results": {"notes": ["By Löwdin's projections, Ge's p orbital along the axis of Vzz holds 0.78 electrons, and the two across it 0.75 each on average. These counts move charge from anions to cations, so they compare only between sites with like neighbours, and to about 0.03 electron. In our tests an imbalance of under 0.2 electron followed the gradient poorly.", "At Rh, Se1 and Se2, a coarser mesh of k-points may change the gradient by up to a quarter, or by 0.04 × 10²¹ V/m² where it is small.", "Where the asymmetry is near 1, Vzz's sign and axis say little."]}, "run_times": {"this_property": ["r²SCAN+rVV10 single point with electric field gradients, 2 runs (6 atoms): 10 s (1,600 k-points) and 24 s (3,645 k-points) on 16 vCPUs.", "r²SCAN+rVV10 single point (6 atoms, 784 k-points): 13 s on 16 vCPUs (AMD EPYC).", "Together these used 13 vCPU-minutes."]}}